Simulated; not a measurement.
{"formula": "In4AsP3", "space_group": "Amm2", "property": "lattice thermal conductivity", "of": {"temperature_K": 300}, "method": {"name": "the phonons' Boltzmann equation with three-phonon, four-phonon and isotope scattering, and wave-like tunnelling between branches, on forces from r²SCAN+rVV10", "program": "The DFT code, phono3py 4.13 and FourPhonon 1.3, with our own scripts for the force constants", "known_error": "In our test of r²SCAN near 300 K on 44 crystals that are bonded in three dimensions, it lay typically 13% above single crystals' measured values and 50% above polycrystals', and one in ten was off by a factor of 2."}, "notes": ["As and P are ordered here on sites with like surroundings, over which a real sample may mix them at random. The conductivity is the ordered model's. Scattering by disorder is left out, so the disordered alloy's may be several times lower, above all where it mixes unlike masses.", "The conductivity is a mean over directions, for the perfect lattice as it is at 0 K, whether or not that survives to this temperature.", "The force constants were fitted to the forces in 178 randomly displaced supercells, with Born charges found by perturbation theory with r²SCAN.", "The strongest bonds set the cubic forces' share, which says little of a loosely held atom.", "The carriers' medians are weighted by the heat that each mode carries, and that of the free path needn't be the product of the other two. These medians follow whichever modes still carry the heat, so more scattering can raise them.", "Branches are counted from the lowest at each wavevector.", "The phonons' mesh has 1,530 wavevectors, and a listed mode's share of the heat is that of all its equivalent wavevectors together. The modes nearest Γ also stand for the longer waves that the mesh misses, so their shares, and those of the lowest frequencies, depend on the mesh. The four-phonon rates are sampled at random, so the lifetime and share of a mode that is scattered mostly that way can be far off.", "The grains' walls are taken to scatter every phonon.", "Wavevectors q are in the reciprocal axes of the conventional cell."], "caution": "Some of these results are doubtful; see the notes after them.", "structure": {"cell": {"a": 4.195, "b": 8.392, "c": 11.87}, "sites": [["In", "2a", 0, 0, 0], ["In", "2a", 0, 0, 0.4955], ["In", "4e", 0.5, 0.2456, 0.2438], ["As", "2b", 0.5, 0, 0.8704], ["P", "2b", 0.5, 0, 0.371], ["P", "4d", 0, 0.2493, 0.6208]], "relaxed_in": "r²SCAN+rVV10", "starting_structure": "a calculated one from the Materials Project"}, "values": {"conductivity_W_per_m_K": 34, "conductivity_by_axis_W_per_m_K": {"a": 36, "b": 32, "c": 34}, "isotopically_pure_conductivity_W_per_m_K": 34, "conductivity_in_100_nm_grains_W_per_m_K": 8.7, "lattice_thermal_diffusivity_mm2_per_s": 23, "isochoric_heat_capacity_MJ_per_m3_K": 1.45, "heat_carriers": {"median_free_path_nm": 580, "median_speed_km_per_s": 2.4, "median_lifetime_ps": 260, "percent_of_heat_capacity_that_carries_half_the_heat": 0.99}, "frequency_below_which_heat_is_carried_cm-1": {"50%": 40, "90%": 83}, "percent_of_heat_by_frequency_cm-1": {"0 to 20": 11, "20 to 40": 35, "40 to 60": 35, "60 to 80": 8, "80 to 100": 5, "100 to 120": 3, "over 120": 3}, "percent_of_heat_by_branch": {"1": 25, "2": 31, "3": 22, "4": 4, "5": 3, "6": 2, "7 to 24": 14}, "modes_that_carry_the_most_heat": [{"branch": 3, "at": "q = (1/17, 1/9, 1/5)", "equivalent_wavevectors": 8, "frequency_cm-1": 40, "speed_km_per_s": 4.5, "lifetime_ps": 560, "percent_of_heat": 4.9}, {"branch": 3, "at": "q = (1/17, 1/9, 0)", "equivalent_wavevectors": 4, "frequency_cm-1": 28, "speed_km_per_s": 4.3, "lifetime_ps": 470, "percent_of_heat": 2.0}, {"branch": 3, "at": "q = (0, 1/9, 1/5)", "equivalent_wavevectors": 4, "frequency_cm-1": 36, "speed_km_per_s": 4.9, "lifetime_ps": 320, "percent_of_heat": 2.0}, {"branch": 3, "at": "q = (1/17, 0, 0)", "equivalent_wavevectors": 2, "frequency_cm-1": 22, "speed_km_per_s": 4.7, "lifetime_ps": 600, "percent_of_heat": 1.7}, {"branch": 3, "at": "q = (0, 0, 1/5)", "equivalent_wavevectors": 2, "frequency_cm-1": 25, "speed_km_per_s": 4.3, "lifetime_ps": 510, "percent_of_heat": 1.6}, {"branch": 3, "at": "q = (1/17, 0, 1/5)", "equivalent_wavevectors": 4, "frequency_cm-1": 36, "speed_km_per_s": 4.8, "lifetime_ps": 260, "percent_of_heat": 1.6}, {"branch": 3, "at": "q = (0, 1/9, 0)", "equivalent_wavevectors": 2, "frequency_cm-1": 21, "speed_km_per_s": 4.7, "lifetime_ps": 570, "percent_of_heat": 1.6}, {"branch": 2, "at": "q = (0, 0, 1/5)", "equivalent_wavevectors": 2, "frequency_cm-1": 16, "speed_km_per_s": 2.8, "lifetime_ps": 930, "percent_of_heat": 1.2}], "heat_capacity_weighted_anharmonic_linewidth_percent_of_frequency": 0.59, "cubic_forces_at_classical_thermal_displacements_percent_of_harmonic": 18, "four_phonon_percent_of_heat_carrying_phonons_scattering": 30, "tunnelling_percent_of_conductivity": 0}, "ground_state": {"method": "r²SCAN+rVV10", "program": "dft", "energy_above_hull_meV_per_atom": 4, "magnetic_order": "none"}, "notes_on_the_results": {"notes": ["The conductivity would be 64% higher without four-phonon scattering, and unchanged in the relaxation-time approximation. The rise without four-phonon scattering is more than those collisions' share suggests, partly since it rests on modes with little other scattering, which are sampled coarsely.", "Our own correction for the longest sound waves, which phono3py's mesh samples poorly, gives 10% of the conductivity.", "A separate calculation of its harmonic spectrum, by frozen waves, found no imaginary mode at its own wavevectors.", "The remaining notes are on the crystal's structure and ground state.", "At its size, the gap in r²SCAN+rVV10 is typically 20 to 40% too narrow, by our tests, and can be under half the real one."]}, "run_times": {"this_property": ["Drawing of randomly displaced supercells: 1 s on 4 vCPUs (AMD EPYC).", "r²SCAN+rVV10 single point, 132 runs: from 7 s (32 atoms, 2×2×2 k-mesh) to 20 s (40 atoms, 12 k-points) on 16 vCPUs (AMD EPYC), summing to 24 min.", "r²SCAN+rVV10 single point, 50 runs: from 8 s (24 atoms, 2×2×2 k-mesh) to 26 s (40 atoms, 4 k-points) on 4 vCPUs (AMD EPYC), summing to 13 min.", "r²SCAN DFPT permittivity and Born charges with their ground state (8 atoms, 225 k-points, 225-point k-mesh for the density and further k-points of its own for the field's response): 65 s on 16 vCPUs (AMD EPYC).", "phono3py and FourPhonon, phonon Boltzmann transport with three-phonon scattering and randomly sampled four-phonon processes, after a fit of force constants to given forces (8 atoms, 1,530 three-phonon q-points): 3.7 min on 16 vCPUs (AMD EPYC).", "Together these used 8.6 vCPU-hours."]}}